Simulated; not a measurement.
{"formula": "CaZn2P2", "space_group": "P-3m1", "property": "relaxed structure and ground state", "method": {"name": "revPBE+D3", "program": "dft", "in_general": "The crystal is relaxed with density functional theory in a plane-wave PAW code, using revPBE+D3, with spin. That is revPBE, a GGA functional, with the D3(BJ) correction for dispersion forces. DFT starts from a learned potential's guess (PET-MAD or PET-OMat) where that lies near the starting structure, and from the starting structure too where the guess goes far. A few collinear magnetic orders are tried wherever a moment survives, and the relaxation keeps the starting symmetry unless such an order lowers it. All this is at 0 K, for perfectly ordered crystals, without zero-point energy, spin–orbit coupling or a Hubbard U."}, "values": {"volume_Å3_per_atom": 18.08, "density_g_per_cm3": 4.28, "formation_energy_eV_per_atom": -0.723, "band_gap_eV": 0.86, "least_direct_gap_eV": 1.22, "magnetic_order": "none"}, "structure": {"cell": {"a": 3.96, "c": 6.659}, "sites": [["Ca", "1a", 0, 0, 0], ["Zn", "2d", "1/3", "2/3", 0.3672], ["P", "2d", "1/3", "2/3", 0.7415]], "relaxed_in": "revPBE+D3", "starting_structure": "a measured one from the Crystallography Open Database", "before_relaxation": {"space_group": "P-3m1", "cell": {"a": 4.038, "c": 6.836}, "sites": [["Ca", "1a", 0, 0, 0], ["Zn", "2d", "1/3", "2/3", 0.3682], ["P", "2d", "1/3", "2/3", 0.7394]]}}, "measured": ["Measured at an unlisted temperature: a = 4.038 Å and c = 6.836 Å (Zeitschrift für Naturforschung B 32, 753, 1977; COD 7221217). The relaxed volume is 6.3% smaller. In the measured cell, the relaxed fractional coordinates put every atom within 0.02 Å of its measured place."], "notes_on_the_results": {"notes": ["Relaxed CaZn₂P₂: space group P-3m1, 5 atoms in the primitive cell, 18.08 Å³ per atom, 4.28 g/cm³", "Neighbours: Ca has 6 P at 2.86 Å [CaP₆ octahedron]. Zn has 4 P (3 at 2.40 and 1 at 2.49 Å) and 3 Zn at 2.89 Å [ZnP₄ tetrahedron]. P has 4 Zn (3 at 2.40 and 1 at 2.49 Å) and 3 Ca at 2.86 Å. The shortest Ca–Zn distance is 3.35 Å and Ca–Ca 3.96 Å.", "Formation energy: −0.723 eV per atom, from fcc Ca (space group Fm-3m), hcp Zn (space group P6_3/mmc) and black P (space group Cmce; measured enthalpies usually start from red P or else from white P, which lies higher).", "Magnetism: no moments survive from a start with parallel spins.", "Band gap (revPBE+D3): 0.86 eV, indirect, from Γ to M. The least direct gap is 1.22 eV, at Γ."]}, "run_times": {"this_calculation": ["revPBE+D3 single point, 3 runs (5 atoms): from 3 s (144 k-points, spin-polarised) to 4 s (576 k-points) on 4 vCPUs (AMD EPYC), summing to 10 s.", "revPBE+D3 relaxation (5 atoms, 243 k-points, 6 steps): 4 s on 4 vCPUs (AMD EPYC).", "revPBE+D3 single point with band energies, 2 runs (5 atoms, 288 k-points): 3 s (bands at 9 k-points) and 5 s (bands at 162 k-points) on 4 vCPUs (AMD EPYC).", "s-dftd3, D3 dispersion energies at several volumes (5 atoms): 2 s on 4 vCPUs (AMD EPYC).", "Together these used 96 vCPU-seconds."]}}